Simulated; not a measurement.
{"formula": "Sc4MgGa5", "space_group": "P4/mmm", "property": "relaxed structure and formation energy", "method": {"name": "r²SCAN", "program": "dft", "known_error": "On alloys and other crystals with few anions or none in our tests, it missed measured formation enthalpies by 0.05 eV per atom and volumes by 1.5% on average. Its competing phases and elements may have used any of our builds. Put on one zero, their energies agreed within 0.13 meV per atom in nine of ten, but about one magnetic run in fifty ended in another state."}, "notes": ["A learned potential took the relaxation's first steps, and DFT finished it. No distortion of lower symmetry was looked for, except any that an order of spins or orbitals brings, so the crystal may be unstable against one.", "The hull is built from a list of measured and predicted phases of these elements, in the same method. Most of those were relaxed by a learned potential and then loosely by DFT, which in a few left the potential's cell as it was.", "In our tests the cohesive energies of 22 transition metals missed by 0.4 eV per atom on average, and a compound carries its elements' errors in proportion.", "The states at the Fermi level are averaged over about 0.1 eV.", "A label such as Sc1 counts that element's sites, in the structure's order.", "The formation energy is relative to hcp Sc (ferromagnetic in r²SCAN, unlike the real metal; the moments lower that metal by about 40 meV per Sc atom), hcp Mg and α-Ga.", "Our list of phases has no other structure of this formula, so none was compared."], "structure": {"cell": {"a": 3.339, "c": 16.697}, "sites": [["Sc", "2g", 0, 0, 0.1961], ["Sc", "2g", 0, 0, 0.3996], ["Mg", "1a", 0, 0, 0], ["Ga", "1d", 0.5, 0.5, 0.5], ["Ga", "2h", 0.5, 0.5, 0.0955], ["Ga", "2h", 0.5, 0.5, 0.2998]], "relaxed_in": "r²SCAN", "before_relaxation": {"source": "a calculated one from the Alexandria database", "space_group": "P4/mmm", "cell": {"a": 3.348, "c": 16.918}, "sites": [["Sc", "2g", 0, 0, 0.196], ["Sc", "2g", 0, 0, 0.3998], ["Mg", "1a", 0, 0, 0], ["Ga", "1d", 0.5, 0.5, 0.5], ["Ga", "2h", 0.5, 0.5, 0.0962], ["Ga", "2h", 0.5, 0.5, 0.2997]]}}, "values": {"formation_energy_eV_per_atom": -0.519, "energy_above_hull_meV_per_atom": 96, "cohesive_energy_eV_per_atom": 3.72, "band_gap_eV": 0.0, "states_at_fermi_level_per_eV_per_atom": 0.51, "unenhanced_sommerfeld_coefficient_mJ_per_K2_per_mol_of_atoms": 1.19, "density_g_per_cm3": 4.93, "volume_Å3_per_atom": 18.61, "magnetic_order": "none", "dimensions_of_bonding": 3, "is_polar": false, "nearest_neighbours_Å": {"Mg–Ga": 2.85, "Sc–Ga": 2.89}, "neighbours": {"Sc1": "8 Ga (4 at 2.90 and 4 at 2.93 Å), 1 Mg at 3.27 Å and 5 Sc (4 at 3.34 and 1 at 3.40 Å)", "Sc2": "8 Ga (4 at 2.89 and 4 at 2.90 Å) and 6 Sc (4 at 3.34, 1 at 3.35 and 1 at 3.40 Å)", "Mg": "8 Ga at 2.85 Å, 2 Sc at 3.27 Å and 4 Mg at 3.34 Å", "Ga1": "8 Sc at 2.90 Å and 6 Ga at 3.34 Å", "Ga2": "4 Mg at 2.85 Å, 4 Sc at 2.90 Å and 6 Ga (1 at 3.19, 4 at 3.34 and 1 at 3.41 Å)", "Ga3": "8 Sc (4 at 2.89 and 4 at 2.93 Å) and 6 Ga (5 at 3.34 and 1 at 3.41 Å)"}, "lowest_mixture_of_other_formulas": [{"formula": "Sc2MgGa2", "space_group": "P4/mbm", "share_of_atoms": 0.5, "formation_energy_eV_per_atom": -0.57, "structure_is_from": "the Materials Project"}, {"formula": "Sc3Ga5", "space_group": "Pnma", "share_of_atoms": 0.4, "formation_energy_eV_per_atom": -0.655, "structure_is_from": "the Materials Project"}, {"formula": "ScGa", "space_group": "Cmcm", "share_of_atoms": 0.1, "formation_energy_eV_per_atom": -0.683, "structure_is_from": "the Materials Project"}], "energy_above_that_mixture_meV_per_atom": 96}, "notes_on_the_results": {"notes": ["No lower state came from starting with parallel or opposed spins."]}, "run_times": {"relaxation_and_ground_state": ["The learned potential PET-MAD, first guess at the structure, which DFT may not use (10 atoms): 19 s on 4 vCPUs (Intel Xeon).", "r²SCAN single point, 7 runs (10 atoms): from 10 s (256 k-points, light settings) to 24 s (256 k-points, spin-polarised, light settings) on 4 vCPUs (AMD EPYC), summing to 1.8 min.", "r²SCAN single point, 5 runs (20 atoms, 128 k-points, spin-polarised, light settings): 12 to 20 s each on 16 vCPUs (AMD EPYC), summing to 69 s.", "r²SCAN relaxation (10 atoms, 256 k-points, 5 steps): 11 s on 16 vCPUs (AMD EPYC).", "r²SCAN single point with band energies (10 atoms, 288 k-points, bands at 141 k-points): 8 s on 16 vCPUs (AMD EPYC).", "Together these used 32 vCPU-minutes."]}}